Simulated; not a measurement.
{"material": "amorphous Y₀.₈Ga₀.₂O₁.₅ on 4H-SiC", "family": "amorphous insulators on GaN and silicon carbide", "design": {"channel": "4H-SiC", "host": "Y", "guest": "Ga", "share": 0.2, "nitrogen": 0}, "what": "one cell of amorphous Y₀.₈Ga₀.₂O₁.₅", "formula": "Ga8Y32O60", "method": "Quenched from the melt with the learned potential PET-MAD, which also gave the vibrations, and relaxed with its cell in r²SCAN (our DFT code). The gap with vibrations is from one snapshot, so its difference from the gap at rest is noisy. A gap is at Γ. It passes over one filled level for every 20 anions, and up to as many empty ones that are spread over fewer than ten atoms. The optical permittivity is from r²SCAN in VASP.", "check_against_measurements": {"summary": "Barriers for holes were compared with 18 photoemission values from three groups, mostly of simple oxides on GaN. A change of insulator within one group's values was 0.63 eV off, against 1.03 eV for predicting no change, but among the metal oxides alone it was hardly better than predicting no change. Barriers for electrons failed the same check (1.6 eV off, no better than no change), and oxynitrides, the interface's own dipole and the other properties are unchecked.", "properties": {"barrier for holes": {"bar": "missed, with an error in a change of 0.63 eV, where 0.5 was allowed and predicting no change gives 1.03", "least_change_taken_as_resolved": "0.65 eV"}}, "failed": {"barrier for electrons": "an error in a change of 1.63 eV, against a bar of 0.50 and 1.60 for predicting no change"}}, "known_limit": "Against 12 measured cases on GaN and SiC, ten of this method's conduction edges were within about 0.8 eV, as often high as low. MgO's was about 3 eV too low, and that of an oxide of Al and Ti 1.5 eV too high. So a change in the barrier for electrons between insulators was no better than predicting none.", "caveats": ["By our own rule, a cell is partly crystallised if its cations' strongest Bragg peak is over half a perfect crystal's. Glassy ones have 0.15 to 0.4 of it, and some lie between.", "The hybrid's gaps of these glasses can miss those of real films by about 2 eV either way. Silica's is 9.9 eV against a measured 8.9 (Afanas'ev and Stesmans, 2000), and MgO's barriers on GaN are 2.3 eV for holes and 0.1 for electrons, against a measured 1.2 and 2.8 (Supardan and colleagues, 2019)."], "quench_ps": 13.8, "partly_crystallised": false, "density_g_cm3": 4.979, "optical_permittivity_zz": 3.677, "gap_ev": {"r2scan": 3.904, "hse06": 4.893, "dielectric_dependent_pbe0": 5.825, "dielectric_dependent_pbe0_with_vibrations": 5.613}, "cations": {"Ga": {"anions_around": 4.125, "median_bond_angstrom": 1.854}, "Y": {"anions_around": 6.25, "median_bond_angstrom": 2.287}}, "largest_force_left_ev_angstrom": 0.054, "structure_from_learned_potential": {"lattice_angstrom": [[11.359, 0.0, 0.0], [0.0, 11.359, 0.0], [0.0, 0.0, 11.359]], "sites_fractional": [["Y", 0.9278, 0.2163, 0.8682], ["Y", 0.894, 0.5026, 0.8073], ["O", 0.2102, 0.9216, 0.3873], ["Ga", 0.4488, 0.8479, 0.6298], ["Ga", 0.7909, 0.9525, 0.0019], ["O", 0.4071, 0.9412, 0.2615], ["Y", 0.4387, 0.5837, 0.7051], ["Ga", 0.7064, 0.1867, 0.1743], ["O", 0.6734, 0.4728, 0.3463], ["O", 0.4909, 0.283, 0.3844], ["Y", 0.1521, 0.3238, 0.6733], ["O", 0.9591, 0.6561, 0.1954], ["Y", 0.5121, 0.9106, 0.1024], ["Y", 0.0706, 0.8002, 0.1297], ["O", 0.7899, 0.054, 0.1255], ["O", 0.9252, 0.9196, 0.2726], ["O", 0.7034, 0.0336, 0.3987], ["Y", 0.0749, 0.5814, 0.3353], ["O", 0.822, 0.2278, 0.2889], ["O", 0.6628, 0.8376, 0.2066], ["Y", 0.6984, 0.7638, 0.8438], ["Y", 0.8583, 0.1678, 0.4745], ["Y", 0.224, 0.0545, 0.6871], ["O", 0.0367, 0.1357, 0.7367], ["O", 0.724, 0.3109, 0.533], ["O", 0.2773, 0.2692, 0.054], ["O", 0.1542, 0.9646, 0.8587], ["O", 0.3765, 0.7252, 0.5568], ["Y", 0.9665, 0.1036, 0.1941], ["O", 0.1538, 0.7415, 0.9743], ["Y", 0.3543, 0.5958, 0.1265], ["O", 0.2123, 0.7066, 0.2202], ["Ga", 0.5988, 0.3808, 0.4507], ["O", 0.7383, 0.5689, 0.1383], ["Ga", 0.7666, 0.9038, 0.3114], ["Y", 0.3701, 0.3598, 0.8977], ["Y", 0.1693, 0.7128, 0.6023], ["Y", 0.1518, 0.585, 0.8613], ["O", 0.9782, 0.5389, 0.987], ["Y", 0.9736, 0.9493, 0.751], ["O", 0.7911, 0.5246, 0.6421], ["O", 0.5579, 0.7616, 0.7175], ["Y", 0.6501, 0.6578, 0.2921], ["Y", 0.1599, 0.2655, 0.3898], ["Y", 0.6286, 0.318, 0.7201], ["Y", 0.6967, 0.9424, 0.5796], ["O", 0.1423, 0.9981, 0.1456], ["O", 0.8861, 0.9998, 0.5653], ["O", 0.1928, 0.4144, 0.4997], ["O", 0.0245, 0.123, 0.3748], ["O", 0.4784, 0.4376, 0.0729], ["O", 0.8644, 0.0335, 0.8853], ["O", 0.036, 0.3914, 0.2443], ["O", 0.6333, 0.1, 0.6832], ["O", 0.3039, 0.1599, 0.2976], ["O", 0.4601, 0.6379, 0.2991], ["O", 0.2854, 0.46, 0.7483], ["Y", 0.8354, 0.4241, 0.2434], ["Ga", 0.8548, 0.4215, 0.5356], ["O", 0.1171, 0.8978, 0.6233], ["O", 0.3856, 0.0057, 0.9836], ["Y", 0.5189, 0.0631, 0.8377], ["O", 0.2149, 0.1822, 0.5521], ["O", 0.5072, 0.4561, 0.5653], ["O", 0.7441, 0.783, 0.4331], ["O", 0.5377, 0.4727, 0.8216], ["Y", 0.3004, 0.8376, 0.8995], ["Y", 0.5028, 0.0818, 0.3752], ["O", 0.532, 0.2455, 0.8722], ["O", 0.0468, 0.3794, 0.8367], ["O", 0.3858, 0.95, 0.7376], ["O", 0.7584, 0.5987, 0.9099], ["O", 0.0313, 0.2029, 0.0339], ["O", 0.8978, 0.5241, 0.4181], ["O", 0.2751, 0.2024, 0.8102], ["O", 0.2837, 0.6979, 0.769], ["O", 0.024, 0.6242, 0.7055], ["O", 0.2481, 0.4974, 0.9981], ["Y", 0.8653, 0.6836, 0.5566], ["Y", 0.0313, 0.93, 0.4455], ["O", 0.7801, 0.3436, 0.8306], ["O", 0.2938, 0.4318, 0.2616], ["O", 0.2285, 0.6321, 0.437], ["O", 0.0205, 0.7351, 0.4639], ["Y", 0.2099, 0.1064, 0.9773], ["O", 0.7449, 0.3198, 0.0926], ["Y", 0.6497, 0.4477, 0.987], ["Y", 0.3396, 0.7779, 0.3664], ["Y", 0.412, 0.2947, 0.191], ["Ga", 0.2558, 0.0113, 0.262], ["O", 0.6375, 0.9301, 0.941], ["O", 0.4313, 0.7519, 0.0326], ["O", 0.8126, 0.817, 0.7022], ["O", 0.8619, 0.8039, 0.0004], ["Ga", 0.8645, 0.6407, 0.0553], ["O", 0.5551, 0.1368, 0.1897], ["O", 0.5062, 0.9345, 0.5065], ["Y", 0.1067, 0.3841, 0.0642], ["Y", 0.3532, 0.4891, 0.4315], ["O", 0.9677, 0.3108, 0.5574]]}, "structure_after_r2scan": {"lattice_angstrom": [[11.131, 0.208, -0.008], [0.208, 11.321, -0.018], [-0.008, -0.018, 11.55]], "sites_fractional": [["Y", 0.9342, 0.2249, 0.8749], ["Y", 0.8907, 0.5079, 0.8067], ["O", 0.211, 0.9277, 0.3864], ["Ga", 0.4518, 0.845, 0.6286], ["Ga", 0.7951, 0.9554, 0.9946], ["O", 0.4094, 0.9387, 0.2605], ["Y", 0.4364, 0.5775, 0.6985], ["Ga", 0.7033, 0.1847, 0.1674], ["O", 0.668, 0.4657, 0.3444], ["O", 0.4821, 0.2872, 0.3797], ["Y", 0.1509, 0.3298, 0.6643], ["O", 0.9625, 0.656, 0.193], ["Y", 0.5169, 0.9087, 0.1021], ["Y", 0.0697, 0.7994, 0.1263], ["O", 0.7921, 0.0512, 0.1209], ["O", 0.9255, 0.9202, 0.2775], ["O", 0.6996, 0.0374, 0.4011], ["Y", 0.0706, 0.5828, 0.3391], ["O", 0.8144, 0.224, 0.2859], ["O", 0.6645, 0.835, 0.2129], ["Y", 0.6896, 0.767, 0.8439], ["Y", 0.8556, 0.1693, 0.4671], ["Y", 0.2285, 0.0521, 0.6869], ["O", 0.0491, 0.1407, 0.7443], ["O", 0.7242, 0.3122, 0.536], ["O", 0.2819, 0.263, 0.05], ["O", 0.154, 0.9565, 0.8595], ["O", 0.374, 0.7299, 0.555], ["Y", 0.9666, 0.1028, 0.1936], ["O", 0.1779, 0.7278, 0.9884], ["Y", 0.3481, 0.6053, 0.1176], ["O", 0.2118, 0.713, 0.226], ["Ga", 0.5965, 0.3756, 0.4498], ["O", 0.7395, 0.5676, 0.1409], ["Ga", 0.7656, 0.9024, 0.3173], ["Y", 0.3735, 0.3578, 0.8987], ["Y", 0.1689, 0.7101, 0.6027], ["Y", 0.1514, 0.5806, 0.862], ["O", 0.9807, 0.5356, 0.9872], ["Y", 0.9748, 0.9536, 0.7501], ["O", 0.7912, 0.5266, 0.6415], ["O", 0.555, 0.7463, 0.716], ["Y", 0.6524, 0.6553, 0.2949], ["Y", 0.1518, 0.2641, 0.3941], ["Y", 0.6308, 0.3117, 0.7242], ["Y", 0.6943, 0.9559, 0.5835], ["O", 0.1421, 0.9957, 0.1416], ["O", 0.8866, 0.0091, 0.5691], ["O", 0.191, 0.4183, 0.4945], ["O", 0.0237, 0.1203, 0.3726], ["O", 0.4773, 0.4377, 0.0724], ["O", 0.8708, 0.0415, 0.8864], ["O", 0.0306, 0.3859, 0.2555], ["O", 0.6228, 0.1104, 0.689], ["O", 0.298, 0.1613, 0.2927], ["O", 0.459, 0.6336, 0.294], ["O", 0.2829, 0.4531, 0.7485], ["Y", 0.8314, 0.4184, 0.2417], ["Ga", 0.8531, 0.4256, 0.5313], ["O", 0.1203, 0.8989, 0.6223], ["O", 0.383, 0.9989, 0.9872], ["Y", 0.5015, 0.0759, 0.8433], ["O", 0.221, 0.1825, 0.5548], ["O", 0.4998, 0.4551, 0.5579], ["O", 0.7409, 0.7881, 0.4388], ["O", 0.5348, 0.4682, 0.8182], ["Y", 0.3087, 0.8306, 0.8971], ["Y", 0.4954, 0.082, 0.3728], ["O", 0.5484, 0.2506, 0.8901], ["O", 0.0448, 0.3828, 0.8224], ["O", 0.3906, 0.9417, 0.7424], ["O", 0.7542, 0.6037, 0.9155], ["O", 0.0349, 0.2111, 0.0404], ["O", 0.8881, 0.5317, 0.4169], ["O", 0.3104, 0.1807, 0.8162], ["O", 0.2804, 0.6921, 0.7676], ["O", 0.0196, 0.6306, 0.7086], ["O", 0.2508, 0.4912, 0.9954], ["Y", 0.8606, 0.6886, 0.5629], ["Y", 0.0314, 0.9298, 0.4472], ["O", 0.7823, 0.3483, 0.8314], ["O", 0.2765, 0.435, 0.2468], ["O", 0.2305, 0.6316, 0.4361], ["O", 0.0173, 0.7356, 0.4692], ["Y", 0.209, 0.1019, 0.975], ["O", 0.7468, 0.3168, 0.0898], ["Y", 0.648, 0.4449, 0.9835], ["Y", 0.339, 0.7761, 0.3668], ["Y", 0.4115, 0.2956, 0.1855], ["Ga", 0.254, 0.0111, 0.2591], ["O", 0.6379, 0.9341, 0.9399], ["O", 0.4456, 0.7487, 0.0279], ["O", 0.8058, 0.8275, 0.7054], ["O", 0.8708, 0.8049, 0.0026], ["Ga", 0.8639, 0.6396, 0.0567], ["O", 0.5518, 0.1348, 0.1893], ["O", 0.5035, 0.9427, 0.5131], ["Y", 0.1194, 0.3865, 0.0852], ["Y", 0.353, 0.4833, 0.4163], ["O", 0.9722, 0.3111, 0.5419]]}, "run_times": ["r²SCAN and HSE06 on the channel's crystal in our DFT code (8 atoms): 8 s on 16 vCPUs (Intel Xeon).", "melt, quench and vibrations of the glass with PET-MAD, 6 runs (100 atoms): 1,269 to 1,953 s each on 4 vCPUs (AMD EPYC).", "r²SCAN relaxation of the glass in our DFT code, 6 runs (100 atoms): 99 to 642 s each on 16 vCPUs (AMD EPYC, Intel Xeon).", "levels of the glass in our DFT code, once with HSE06 and twice with dielectric-dependent PBE0, 6 runs (100 atoms): 203 to 307 s each on 16 vCPUs (AMD EPYC).", "melt and quench of the insulator on the channel with PET-MAD, 10 runs (280 atoms): 1,130 to 2,402 s each on 16 vCPUs (AMD EPYC).", "r²SCAN relaxation of the stack in our DFT code, 10 runs (376 atoms): 203 to 528 s each on 16 vCPUs (AMD EPYC, Intel Xeon)."]}